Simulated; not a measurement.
{"capacitor": "A film of tetragonal (P4mm) BaTiO₃ (001), 17 cation planes thick, ending in TiO₂, at −3% strain, between Pt(001) electrodes", "model": "It's a periodic stack at 0 K, which starts as one domain with abrupt, coherent interfaces, though the search may move their outermost anions. One slab of the electrode joins the film's top to the next image's bottom, which shorts the capacitor. The cell's area is 14.8 Å², each plane has 1 of the film's cations, and the electrodes are strained onto it. The strain is biaxial, and counted from the stress-free polar bulk. Below, the bulk is a crystal that is held at the film's lattice in the plane, and relaxed across it. All but three planes at each face of the film move sideways as one, so in its middle the octahedra can't tilt, nor the film polarise in its plane. Each electrode is centred on the fourfold axis of a simple perovskite's cell, and the stack is held to whatever symmetry it has.", "method": "Plane-wave PAW DFT in VASP 6.6.1 at 520 eV, with 6 irreducible k-points, Gaussian smearing of 0.15 eV and no spin. For each face the learned potential PET-MAD proposed structures, from the registries that keep a simple perovskite's fourfold axis, at one orientation of the electrode. The whole stack's atoms and its third cell vector were then relaxed in r²SCAN+rVV10, with PET-MAD proposing the steps. Every other method is a single point on that structure. A barrier is the distance from the Fermi level to the film's band edge, extrapolated to its outermost cations along the straight line of the electrostatic potential at its middle's atoms, whose slope is the field. In a polar (001) fluorite that line is fitted with a tail from each face, which falls to 31% a plane, so its field is the one that the middle would have without the faces' distortions. r²SCAN+rVV10's edges are those of a crystal that repeats the film's middle, on a Γ-centred mesh and without spin–orbit coupling. Each other method's edges are those, moved by its difference from r²SCAN+rVV10 in the bulk. r²SCAN+rVV10, PBEsol, LDA and RPBE, whose gaps are too small, are each self-consistent in the whole stack, as is TASK, whose gap is wider. The values with HSE06's edges keep r²SCAN+rVV10's potential and Fermi level in the stack. The polarisation is the Berry phase of the crystal that repeats the middle, and the displacement field adds the electrons' response to the film's field, by PBEsol's optical permittivity. A layer's offset is null where it lacks a fifth or more of the bulk's anions. A contact is a pair within 1.2 times the sum of its covalent radii, and isn't a bond where anions lie between two metals.", "known_errors": "These ideal interfaces miss our marks against measured ones, which are rough, oxidised and full of defects. Our 52 barriers with HSE06's edges are a mean of 0.6 eV (28%) off, counting three that we couldn't calculate as wholly wrong, and their changes between electrodes 0.47 eV (94%), with 71% of signs right. In GaN the Fermi level always came out too near the valence band, by up to 1.2 eV. In our own tests, HSE06 in the whole stack differed from its edges alone by a mean of 0.15 eV, and by up to 0.7 (25%). An electrode twice as thick moved two stacks' barriers by up to 0.07 eV (3%), and Quantum ESPRESSO matched VASP's PBEsol barriers to a mean of 0.01 eV (under 1%). The barriers' changes on switching also miss our mark. Eight are a mean of 0.7 eV (130%) from measured ones, which is worse than guessing no change. SrRuO₃'s screening length on BaTiO₃ is 2.1 and 3.4 times two measured ones. An electrode twice as thick moved two stacks' changes by 0.05 eV (14 and 10%). Faces of nearly the same energy can have very different barriers, and the search can miss a lower one. Between HfO₂, Hf₀.₅Zr₀.₅O₂ and ZrO₂ on one electrode, beyond the usual shift between those films, 30% of the barriers differed by over 0.25 eV (14% of their mean), and the worst by 2.5 eV, which can reverse the change on switching. So such a difference may come from the face that was found, and not from the film or electrode.", "numerical_checks": "The relaxation took 6 DFT points, and left a largest force of 0.028 eV/Å. A single point with spin ended with no moment over 0.05 µB. A finer k-mesh moves PBEsol's barriers by up to 0.070 eV (3.7% of its gap), and the voltage across the film from -0.609 to -0.560 V (by 8%).", "doubts": ["Some of these results are doubtful; see the notes after them."], "the_film's_bulk": {"lattice": "held at the film's in the plane", "atoms_in_its_cell": 5, "that_cell's_r²SCAN+rVV10_edges_A": [3.846, 3.846, 4.276], "angles_deg": [90.0, 90.0, 90.0], "gaps_eV": {"r²SCAN+rVV10": 2.31, "PBEsol": 1.89, "LDA": 1.83, "RPBE": 1.98, "TASK": 2.71, "HSE06": 3.45}, "the_polar_phase's_r²SCAN+rVV10_polarisation_across_the_film_uC_per_cm2": 52.2, "its_PBEsol_optical_permittivity": 5.11}, "the_electrodes": {"crystal": "fcc Pt", "face": "Pt(001)", "r²SCAN+rVV10_bulk_a_b_c_A": [3.935, 3.935, 3.935], "principal_strains_to_fit_the_film_percent": [-2.3, -2.3], "atomic_planes": 5, "atoms_in_its_first_plane": {"Pt": 2}}, "on_switching": {"about": "The downward state is the upward one inverted. Each electrode keeps one registry in both polarities, but its bonding can change. The effective screening length is ε₀ times the barrier's change over the displacement field's, and is negative where that bonding outweighs the imperfect screening.", "either_electrode": {"electron_barrier_with_the_polarisation_pointing_away_less_towards_it_eV": {"r²SCAN+rVV10": 0.62, "PBEsol": 0.61, "LDA": 0.6, "RPBE": 0.61, "TASK": 0.68, "the_methods_agree_in_sign": "yes", "PBEsol_on_a_finer_k-mesh": 0.56}, "r²SCAN+rVV10_effective_screening_length_A": 0.058}}, "polarised_upwards": {"outcome": "It stays polar, with 93% of the bulk's polarisation across its middle.", "between_the_outermost_cation_planes_A": 33.99, "barriers_at_the_bottom_and_top_eV": {"HSE06's edges on r²SCAN+rVV10's line-up": {"for_electrons": [1.05, 0.42], "for_holes": [2.39, 3.01]}, "r²SCAN+rVV10": {"for_electrons": [0.64, 0.01], "for_holes": [1.67, 2.29]}, "PBEsol": {"for_electrons": [0.49, -0.12], "for_holes": [1.39, 2.0]}, "LDA": {"for_electrons": [0.45, -0.14], "for_holes": [1.37, 1.97]}, "RPBE": {"for_electrons": [0.53, -0.09], "for_holes": [1.44, 2.05]}, "TASK": {"for_electrons": [0.8, 0.12], "for_holes": [1.9, 2.58]}, "PBEsol_on_a_finer_k-mesh": {"for_electrons": [0.51, -0.05], "for_holes": [1.37, 1.93]}}, "upward_field_in_the_film_MV_per_cm": {"r²SCAN+rVV10": -1.8, "PBEsol": -1.8, "LDA": -1.8, "RPBE": -1.8, "TASK": -2.0}, "r²SCAN+rVV10_in_the_middle": {"upward_polarisation_of_its_structure_at_no_field_uC_per_cm2": 48.7, "upward_displacement_field_uC_per_cm2": 47.9, "strain_across_the_film_percent": -0.5}, "r²SCAN+rVV10_cation_planes_from_the_bottom": {"height_A": [0.0, 2.07, 4.29, 6.32, 8.54, 10.58, 12.8, 14.83, 17.05, 19.09, 21.31, 23.35, 25.56, 27.6, 29.81, 31.83, 33.99], "cations'_offset_above_their_layer's_anions_A": [0.12, 0.23, 0.22, 0.22, 0.22, 0.22, 0.22, 0.22, 0.22, 0.22, 0.22, 0.22, 0.22, 0.22, 0.22, 0.19, 0.27], "that_offset_in_the_bulk_A": [0.24, 0.24, 0.24, 0.24, 0.24, 0.24, 0.24, 0.24, 0.24, 0.24, 0.24, 0.24, 0.24, 0.24, 0.24, 0.24, 0.24], "states_at_the_Fermi_level_per_eV_and_cation": [0.083, 0.007, 0.0029, 7.8e-05, 9.2e-05, 1.6e-06, 5.6e-06, 7.6e-08, 4.5e-06, 2.1e-07, 6e-05, 4.3e-06, 0.00097, 0.00016, 0.021, 0.017, 0.17], "cations'_mean_Bader_charge_e": [2.21, 1.57, 2.27, 1.56, 2.27, 1.56, 2.27, 1.56, 2.27, 1.56, 2.27, 1.56, 2.27, 1.56, 2.27, 1.55, 2.12]}, "r²SCAN+rVV10_interfaces": {"bottom": {"outermost_cations_to_the_electrode's_first_plane_A": 2.25, "that_plane's_buckling_A": 0.0, "outermost_non-metals'_heights_beyond_those_cations_A": {"O": [0.12, 0.12]}, "contacts_from_the_film_to_the_electrode": [{"pair": "O–Pt", "per_nm2": 13.5, "shortest_and_mean_A": [2.13, 2.13]}, {"pair": "Ti–Pt", "per_nm2": 27.0, "shortest_and_mean_A": [2.96, 2.96]}], "Bader_charge_of_the_electrode's_nearer_half_e_per_nm2": 0.81, "outermost_non-metals'_mean_Bader_charges_e": {"O": -1.14}, "search": "Of 4 structures relaxed on PET-MAD, no other was distinct and low enough to try in DFT."}, "top": {"outermost_cations_to_the_electrode's_first_plane_A": 2.01, "that_plane's_buckling_A": 0.0, "outermost_non-metals'_heights_beyond_those_cations_A": {"O": [-0.27, -0.27]}, "contacts_from_the_film_to_the_electrode": [{"pair": "O–Pt", "per_nm2": 13.5, "shortest_and_mean_A": [2.27, 2.27]}, {"pair": "Ti–Pt", "per_nm2": 27.0, "shortest_and_mean_A": [2.78, 2.78]}], "Bader_charge_of_the_electrode's_nearer_half_e_per_nm2": -1.09, "outermost_non-metals'_mean_Bader_charges_e": {"O": -1.16}, "search": "Of 4 structures relaxed on PET-MAD, no other was distinct and low enough to try in DFT."}}, "r²SCAN+rVV10_structure": {"formula": "Ti9O26Ba8Pt10", "cell_A": [[3.846, 0.0, 0.0], [0.0, 3.846, 0.0], [0.0, 0.0, 46.451]], "atoms_x_y_z_A": "Pt 0.00 0.00 -4.33; Pt 1.92 1.92 -4.29; Pt 1.92 0.00 -2.25; Pt 0.00 1.92 -2.25; O 1.92 0.00 -0.12; O 0.00 1.92 -0.12; Ti 1.92 1.92 0.00; O 1.92 1.92 1.84; Ba 0.00 0.00 2.07; O 1.92 0.00 4.06; O 0.00 1.92 4.06; Ti 1.92 1.92 4.29; O 1.92 1.92 6.10; Ba 0.00 0.00 6.32; O 1.92 0.00 8.32; O 0.00 1.92 8.32; Ti 1.92 1.92 8.54; O 1.92 1.92 10.36; Ba 0.00 0.00 10.58; O 1.92 0.00 12.58; O 0.00 1.92 12.58; Ti 1.92 1.92 12.80; O 1.92 1.92 14.62; Ba 0.00 0.00 14.83; O 1.92 0.00 16.83; O 0.00 1.92 16.83; Ti 1.92 1.92 17.05; O 1.92 1.92 18.87; Ba 0.00 0.00 19.09; O 1.92 0.00 21.09; O 0.00 1.92 21.09; Ti 1.92 1.92 21.31; O 1.92 1.92 23.13; Ba 0.00 0.00 23.35; O 1.92 0.00 25.34; O 0.00 1.92 25.34; Ti 1.92 1.92 25.56; O 1.92 1.92 27.38; Ba 0.00 0.00 27.60; O 1.92 0.00 29.59; O 0.00 1.92 29.59; Ti 1.92 1.92 29.81; O 1.92 1.92 31.64; Ba 0.00 0.00 31.83; O 1.92 0.00 33.72; O 0.00 1.92 33.72; Ti 1.92 1.92 33.99; Pt 1.92 0.00 35.99; Pt 0.00 1.92 35.99; Pt 1.92 1.92 38.04; Pt 0.00 0.00 38.09; Pt 1.92 0.00 40.10; Pt 0.00 1.92 40.10"}}, "notes_on_the_results": {"doubts": ["In this stack, in r²SCAN+rVV10 a band edge at a face is within 0.3 eV of the Fermi level or past it, so carriers may spill into the film and screen it more than they would with the true gap."]}, "run_times": ["r²SCAN+rVV10 relaxation of the film's bulk crystal in VASP, 2 runs (5 atoms): 332 to 494 s each on 32 vCPUs (AMD EPYC).", "r²SCAN+rVV10, PBEsol, LDA, RPBE, TASK band edges of the film's bulk crystal in VASP (5 atoms): 63 s on 32 vCPUs (AMD EPYC).", "HSE06 band edges of the film's bulk crystal in VASP (5 atoms): 1,057 s on 32 vCPUs (AMD EPYC).", "r²SCAN+rVV10 Berry phases and PBEsol optical permittivity of the film's bulk crystal in VASP (5 atoms): 450 s on 32 vCPUs (AMD EPYC).", "r²SCAN+rVV10 relaxation of an electrode's bulk crystal in VASP (4 atoms): 309 s on 16 vCPUs (AMD EPYC).", "search for an interface's structure with the learned potential PET-MAD, 2 runs (28 atoms): 23 to 27 s each on 8 vCPUs (AMD EPYC).", "first relaxation of a capacitor with the learned potential PET-MAD (53 atoms): 16 s on 8 vCPUs (AMD EPYC).", "r²SCAN+rVV10 relaxation of a capacitor in VASP, with steps from PET-MAD (53 atoms): 1,576 s on 32 vCPUs (AMD EPYC).", "r²SCAN+rVV10 single point of a capacitor in VASP, with Bader charges by critic2 (53 atoms): 521 s on 32 vCPUs (AMD EPYC).", "PBEsol, LDA, RPBE single points of a capacitor in VASP (53 atoms): 363 s on 32 vCPUs (AMD EPYC).", "PBEsol single point of a capacitor in VASP (53 atoms): 307 s on 32 vCPUs (AMD EPYC).", "r²SCAN+rVV10 single point of a capacitor with spin in VASP (53 atoms): 1,126 s on 32 vCPUs (AMD EPYC).", "TASK single point of a capacitor in VASP (53 atoms): 514 s on 32 vCPUs (Intel Xeon).", "r²SCAN+rVV10 band edges and Berry phase of a crystal that repeats the film's middle in VASP (5 atoms): 67 s on 32 vCPUs (Intel Xeon)."]}